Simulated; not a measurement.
{"step": "Ti(C6H6)2* → Ti(C6H6)* + C6H6*", "covered_by": "Si*, 16 in the cell, or 8.8 a nm²", "abbreviations": {"C6H6": "benzene, C6H6"}, "face": "C54-TiSi₂(111)", "about": "Part of a network of reactions for the thermal atomic layer deposition of TiSi2 on itself. The slab was cut from the crystal at rev-vdW-DF2's lattice (a = 4.805, b = 8.267, c = 8.541 Å), and is 6.9 Å thick, with its lowest 42% of atoms held and Si outermost. In rev-vdW-DF2 it had the lowest surface energy of 26 endings of 9 low-index faces that aren't polar, each in its smallest cell, at chemical potentials midway between those of the film's equilibria with its two neighbouring solids. In rev-vdW-DF2's tests of this slab with Cl, CO and an adatom, a finer k-mesh than the energies' moved an energy of adsorption by up to 0.01 eV (1.1%), a wider cell (where the site was the same) by 0.006 eV (0.5%), and more held layers by 0.04 eV (3.5%), where the percentages are of those energies' mean size. The film is taken to be this form of the crystal, though it may grow in another, or be amorphous.", "method": "Plane-wave PAW DFT in our DFT code. rev-vdW-DF2 made the structures and vibrations, from starts that learned potentials proposed, and r²SCAN+rVV10, optB88-vdW and RPBE are single points on those structures. optB88-vdW is close kin to rev-vdW-DF2, so their agreement shows little. RPBE has no dispersion, so it binds large fragments too weakly, to the slab and to each other. A star marks what is adsorbed. Energies are electronic, with no zero-point energy unless they say so. PET-MAD ran with D3 dispersion. The slab is Ti32Si64, with its lowest 40 atoms held, in a cell of 1.82 nm² by 27.5 Å, with a dipole correction. Its k-mesh is 2×2 shifted for structures and 2×2 shifted for energies, which are extrapolated from a Gaussian smearing of 0.2 eV. Each energy had a search for lower electronic states. rev-vdW-DF2's also tested for a magnet, and the other methods have spin only where it found one. In a bond or a structure the slab's atoms are marked (s) and the layer's (l), and z is from the slab's highest atom under the layer alone. Atoms count as bonded within 1.22 times the sum of their covalent radii plus 0.1 Å, and hollows of different stacking aren't told apart. Wavenumbers are with the slab held still, so by the reduced mass the stretch of a bond to one of its atoms is too low, by up to about half where that atom is much the lighter. The layer is held still too, so the stretch of a heavy atom's bond to one of its light atoms can be several times too low. The layer serves as the surface. Its atoms stay near their places in the lowest arrangement found in which all touch the slab, and none of the slab's moves by over about 1.8 Å. Each energy is taken against that layer alone. Whatever the equation names is added to the whole layer. Whether such a layer would form, or last at a process's temperature, isn't tested here. Each reactant and product is at its lowest found, in a cell of its own with the whole layer.", "the_layer_alone_in_rev-vdW-DF2": {"copies_by_their_bonds": {"Si to 2 Si and 1 Ti": 7, "Si to 4 Si and 2 Ti": 5, "Si to 2 Si and 2 Ti": 2, "Si to 3 Si and 2 Ti": 1, "Si to 1 Si and 1 Ti": 1}, "contacts_of_bonding_length_between_copies": {"Si–Si": 14}, "it_rebuilds_the_face": "It moves atoms of the slab by up to about 1.2 Å."}, "search": "The learned potential PET-MAD began 32 scans, and refined the lowest. DFT tried 2 of its lowest paths, and a lower one may exist. Moves between sites are taken to be faster than the step.", "known_errors": ["Against 15 barriers of small molecules on Ru, Rh, Ir and NiAl, derived from measurements (three are those of functionals that match molecular beams, one of them RPBE), the mean absolute error was 0.41 eV (46% of the mean size) in rev-vdW-DF2, 0.50 (55%) in r²SCAN+rVV10, 0.35 (39%) in optB88-vdW and 0.16 (18%) in RPBE. On average rev-vdW-DF2 put the 7 from the gas 0.56 eV (77%) too low, the 5 splittings on the surface 0.29 eV (31%) too low and the 3 recombinations 0.28 eV (22%) too high. In rev-vdW-DF2, 29 differences between them of over 0.2 eV (0.87 on average) were 58% off, and 86% had the right sign. So rev-vdW-DF2 missed our pass mark (0.2 eV and 25%, with differences under 50% off and 85% right in sign). RPBE met it. Trends between faces are barely tested. No measured case had a halogen, a precursor or a large ligand, or was on Mo or a silicide.", "In all 26 whole reactions that were checked against tabulated enthalpies (of metal halides, carbonyls and RuO₄), all four methods put the way from the gaseous precursor to the film too far uphill, by a mean 1.6 to 1.9 eV a molecule (47% to 57% of the mean size). Their spread doesn't show this error, and how it's shared among the steps is unknown.", "That check is of clean faces. Among spectators only two values were checked, water's binding among O on Ru and CO's barrier to burning among O on Rh (with 0.44 of a layer, against the measured 0.5), and the mean absolute error was 0.18 eV (20% of the mean size) in rev-vdW-DF2, 0.33 (37%) in r²SCAN+rVV10, 0.18 (21%) in optB88-vdW and 0.27 (30%) in RPBE. These are too few for a pass.", "A lower arrangement may exist. A fragment that is no step's reactant has seldom had such a start.", "Of 161 random states and tops on covered faces, a search twice as long from another seed found one lower by over 0.1 eV for 29 (18%), by 1.12 eV at most, and only a higher one for 25. It found one for 1 of the 2 that had none.", "In 14 random cases with no spin in the narrower cells, VASP's r²SCAN+rVV10 gave the saddles' heights over their two ends within 0.008 eV of this program's on average (1.0% of their mean size), and 0.04 eV at worst."], "outcome": "The top is a saddle that was converged on DFT's forces, with a negative curvature along its mode. DFT relaxations from its two sides gave the structures before and after it. Those could stop at 0.05 eV/Å, so either may be a shelf and no true minimum. It's the highest point of a path of several stages, not all of which DFT followed.", "top_above_the_reactants_eV": {"covered": {"rev-vdW-DF2": 0.95, "r²SCAN+rVV10": 0.84, "optB88-vdW": 0.79, "RPBE": 0.37, "range": "0.58 eV, 79% of their mean size (0.16 eV without RPBE)"}, "clean": {"rev-vdW-DF2": 0.8, "r²SCAN+rVV10": 0.65, "optB88-vdW": 0.72, "RPBE": 0.62}}, "top_above_the_free_molecule_eV": {"covered": {"r²SCAN+rVV10": -1.41, "optB88-vdW": -1.28, "RPBE": -0.16, "signs": "agree"}, "clean": {"rev-vdW-DF2": -0.26, "r²SCAN+rVV10": -0.51, "optB88-vdW": -0.44, "RPBE": 0.86}}, "rise_of_the_top_from_the_clean_face_eV": {"r²SCAN+rVV10": -0.9, "optB88-vdW": -0.84, "RPBE": -1.02, "signs": "agree"}, "rates": {"about": "By transition-state theory, at kT/h over the highest in free energy of the top and the two sides, with no tunnelling, diffusion or count of equivalent paths. Where two fragments meet, a constant is per site, and is to be multiplied by both coverages. The adsorbate's atoms vibrate harmonically on a rigid slab, with imaginary modes and those under 50 cm⁻¹ raised to that, which understates the entropy of what is loosely bound. They leave out the layer's own vibrations and the entropy of its arrangements. The products apart have no energy here, so no rise to them is counted.", "°C": [200, 300, 400], "forward": {"rev-vdW-DF2_zero_point_change_to_the_top_eV": -0.06, "rev-vdW-DF2_prefactor_over_the_top_at_300_°C_per_s": "4.1e+14", "log10_rate_constant_per_s": {"rev-vdW-DF2": [5.0, 6.8, 8.0], "r²SCAN+rVV10": [6.2, 7.8, 8.9], "optB88-vdW": [6.8, 8.2, 9.2], "RPBE": [11.2, 11.9, 12.4], "range": [6.2, 5.1, 4.4], "range_without_RPBE": [1.8, 1.4, 1.2]}}, "from_the_gas": {"about": "Of an ideal gas that is trapped at every collision, and then either leaves or takes this step, on 15 sites a nm².", "collisions_per_site_and_s_at_10_Pa": [5700.0, 5100.0, 4700.0], "log10_chance_per_collision": {"rev-vdW-DF2": [0.0, 0.0, 0.0], "r²SCAN+rVV10": [0.0, 0.0, 0.0], "optB88-vdW": [0.0, 0.0, 0.0], "RPBE": [-2.9, -2.8, -2.8], "range": [2.9, 2.8, 2.8], "range_without_RPBE": [0.0, 0.0, 0.0]}}}, "in_rev-vdW-DF2": {"apart": {"Ti(C6H6)2*": "Ti to 2 Si"}, "along_the_path": {"before": {"eV_against_the_top_on_the_structures_mesh": -0.33, "parting_Ti1–C8_Å": 2.62, "bonded": "Ti to 2 Si"}, "top": {"eV_against_the_top_on_the_structures_mesh": 0.0, "parting_Ti1–C8_Å": 3.63, "bonded": "Ti to 3 Si"}, "after": {"eV_against_the_top_on_the_structures_mesh": -1.17, "parting_Ti1–C8_Å": 5.39, "bonded": "Ti to 5 Si"}}, "at_the_top": {"bonds_to_the_slab_Å": {"Ti1–Si(l)": [2.47, 2.47], "Ti1–Si(s)": [2.86]}, "own_bonds_Å": {"C2–C4": 1.4, "C4–C6": 1.4, "C6–C8": 1.4, "C8–C10": 1.4, "C2–C12": 1.4, "C10–C12": 1.4, "Ti1–C14": 2.33, "Ti1–C16": 2.36, "C14–C16": 1.42, "Ti1–C18": 2.35, "C16–C18": 1.41, "Ti1–C20": 2.31, "C18–C20": 1.42, "Ti1–C22": 2.35, "C20–C22": 1.42, "Ti1–C24": 2.36, "C14–C24": 1.42, "C22–C24": 1.41}, "bader_charge_e": 0.92, "bader_charges_e": {"Ti1": 1.3, "C2": -0.03, "C4": -0.02, "C6": -0.04, "C8": -0.04, "C10": -0.02, "C12": -0.03, "C14": -0.14, "C16": -0.12, "C18": -0.12, "C20": -0.15, "C22": -0.12, "C24": -0.1}, "work_function_eV": {"the_layer_alone": 4.85, "with_it": 3.9}, "moment_of_the_cell_μB": 1.0, "wavenumbers_cm-1": "80i 36 46 49 53 64 65 88 99 105 112 164 207 304 315 334 360 397 404 581 590 601 603 619 671 702 714 806 829 838 842 851 901 938 954 956 960 985 986 989 999 1000 1006 1031 1037 1101 1112 1130 1144 1163 1164 1313 1338 1339 1341 1419 1422 1426 1428 1464 1467 1578 1582 3054 3066 3068 3077 3080 3085 3086 3096 3099 3104 3109 3118"}}, "notes": ["On the clean face, the saddle's mode hardly changes the reacting Ti–C distance, so it's mainly another motion, such as a turn, a slide or an approach to the slab."], "run_times": ["a search for a fragment's layers with the learned potential PET-MAD (136 atoms): 6,369 s on 16 vCPUs (AMD EPYC).", "anneals by molecular dynamics, and relaxations with a learned potential, and not DFT (112 atoms): 98 s on one shared H100.", "relaxations with a learned potential, and not DFT (112 atoms): 3 s on one shared H100.", "rev-vdW-DF2 relaxation of a slab in our DFT code, 4 runs (112 atoms): 106 to 187 s each on 16 vCPUs (AMD EPYC).", "rev-vdW-DF2 single point on a slab in our DFT code, with a search for lower electronic states, 4 runs (112 to 137 atoms): 40 to 259 s each on 16 vCPUs (AMD EPYC).", "a search for a fragment's poses with the learned potential PET-MAD (137 atoms): 2,306 s on 16 vCPUs (Intel Xeon).", "a search for a step's saddles with the learned potential PET-MAD (137 atoms): 4,048 s on 16 vCPUs (Intel Xeon).", "rev-vdW-DF2 search for a saddle and its ends in our DFT code, with the learned potential PET-MAD choosing the steps (137 atoms): 4,357 s on 16 vCPUs (AMD EPYC).", "r²SCAN+rVV10 single point on a slab in our DFT code, with a search for lower electronic states, 2 runs (112 to 137 atoms): 175 to 259 s each on 16 vCPUs (AMD EPYC).", "optB88-vdW single point on a slab in our DFT code, with a search for lower electronic states, 2 runs (112 to 137 atoms): 55 to 801 s each on 16 vCPUs (AMD EPYC, Intel Xeon).", "RPBE single point on a slab in our DFT code, with a search for lower electronic states, 2 runs (112 to 137 atoms): 42 to 178 s each on 16 vCPUs (AMD EPYC).", "rev-vdW-DF2 force constants of an adsorbate by finite differences in our DFT code, 5 runs (137 atoms): 1,169 to 1,845 s each on 16 vCPUs (AMD EPYC, Intel Xeon)."]}